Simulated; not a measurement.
{"formula": "NiCoFeO4", "space_group": "Imma", "property": "effective masses", "method": {"name": "r²SCAN+U without spin–orbit coupling or phonons, as the bare bands' conductivity masses, averaged over each edge's carriers at 300 K", "program": "The DFT code and BoltzTraP2 26.3.1"}, "notes": ["A carrier's mass is the harmonic mean over directions.", "The distance to the next band is the least at one k-point, among the states within 0.1 eV of the edge.", "A density-of-states mass is that of one band with both spins which would hold as many carriers.", "The moments are held in their order, which a real crystal may have lost at 300 K. Another order, even of nearly the same energy, can halve or double a heavy mass.", "These masses can depend strongly on the U, and with the same U two codes differed by a quarter in one of our tests. Real carriers in such a crystal may hop as small polarons, which are left out.", "Coordinates of k are in the reciprocal axes of the conventional cell.", "The remaining notes are on the crystal's structure and ground state.", "In our tests on oxides, the gap in r²SCAN with a U missed measured ones by 0.5 eV on average, and was about as often too wide as too narrow.", "r²SCAN+U can choose the wrong magnetic order, or give one to a crystal that really has none."], "caution": "Some of these results are doubtful; see the notes after them.", "structure": {"cell": {"a": 5.782, "b": 5.772, "c": 8.254}, "sites": [["Ni", "4a", 0, 0, 0], ["Co", "4c", 0.25, 0.25, 0.25], ["Fe", "4e", 0, 0.25, 0.6164], ["O", "8h", 0, 0.0245, 0.248], ["O", "8i", 0.2411, 0.25, 0.018]], "relaxed_in": "r²SCAN+U (U = 2.4 eV on Ni, 2.3 eV on Co and 2.5 eV on Fe)", "starting_structure": "a guess, made by putting other elements into another crystal's structure, and relaxing or resizing it with learned potentials"}, "values": {"electron_mass_mₑ": 6.1, "electron_masses_by_direction_mₑ": {"along a": 2.9, "along c": 8.4, "along b": 28}, "electron_density_of_states_mass_mₑ": 5.4, "effective_density_of_conduction_states_at_300_K_per_cm3": 3.2e+20, "conduction_bottom_at": "zone-boundary point k = (0, 0, 1)", "distance_to_the_next_conduction_band_of_its_spin_eV": 0.13, "distance_to_the_conduction_bottom_of_the_other_spin_eV": 0.08, "hole_mass_mₑ": 1.9, "hole_masses_by_direction_mₑ": {"along b": 0.77, "along a": 4.3, "along c": 16}, "hole_density_of_states_mass_mₑ": 3.1, "effective_density_of_valence_states_at_300_K_per_cm3": 1.4e+20, "valence_top_at": "zone-boundary point k = (0.5, 0, 0.5)", "distance_to_the_next_valence_band_of_its_spin_eV": 0.11, "distance_to_the_valence_top_of_the_other_spin_eV": 0.66}, "ground_state": {"method": "r²SCAN+U", "program": "dft", "energy_above_hull_meV_per_atom": 12, "magnetic_order": "ferrimagnetic"}, "notes_on_the_results": {"notes": ["HSE06 puts the conduction bottom at Γ, so the electrons' masses may differ from these."], "on_the_method": {"known_error": "We have no test on magnets or on bands as narrow as its electrons', whose masses depend strongly on the functional and the U, and whose real carriers often hop as small polarons."}}, "run_times": {"this_property": ["r²SCAN+U single point with band energies, 5 runs (14 atoms, 300 k-points, spin-polarised): from 26 s (bands at 100 k-points) to 46 s (bands at 320 k-points) on 16 vCPUs (AMD EPYC), summing to 3.0 min.", "BoltzTraP2, band interpolation and Boltzmann transport (14 atoms, 8 bands, 620 irreducible k-points): 10 s on 4 vCPUs (Intel Xeon).", "Together these used 48 vCPU-minutes."]}}